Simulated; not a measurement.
{"formula": "SrLaMgRuO6", "space_group": "Pc", "property": "phonon spectrum", "method": {"name": "harmonic phonons by finite displacements in r²SCAN", "program": "The DFT code for the forces and phonopy 4.13 for the interpolation, with our own scripts for the force constants and sums", "known_error": "In our tests of r²SCAN on magnetic insulators, mostly with a U, the highest optical frequency at Γ, without any longitudinal shift, was typically 1% from the measured one and at worst 35% (17 crystals), and the entropy, which lacks the spins' part, up to 22% too low (4)."}, "notes": ["The force constants are from frozen waves at 8 distinct wavevectors, on a superlattice that is at least 11 Å across.", "The LO–TO splitting is from Born charges and ε∞ found by perturbation theory with PBEsol+U, on the crystal as relaxed in PBEsol+U, with a U of 3.5 eV on Ru, so the longitudinal modes and the highest frequency are less sure than the rest.", "The sums over the modes are given whether or not the crystal survives to each temperature, and leave out anharmonicity, thermal expansion and the spins' part.", "An instability between the calculated wavevectors could be missed, as could a weak one to a uniform strain.", "The Debye temperature is that of a Debye spectrum with the same mean frequency, and can lie far from the usual one, which rests on the sound waves.", "The dispersion's lines are in the reciprocal axes of the conventional cell, and run from Γ up to the wave that doubles the primitive cell. A point with * is interpolated, which is least sure for the lowest branches, and can make a real mode imaginary. At ζ = 0 the longitudinal modes have their shift for that direction.", "Wavevectors q are in the reciprocal axes of the conventional cell.", "The remaining notes are on the crystal's structure and ground state.", "r²SCAN can choose the wrong magnetic order, or give one to a crystal that really has none."], "caution": "The crystal's structure or ground state is in some doubt; see the notes after the results.", "structure": {"cell": {"a": 5.578, "b": 5.581, "c": 9.638, "beta": 125.26}, "sites": [["Sr", "2a", 0, 0.2258, 0], ["La", "2a", 0.4902, 0.2804, 0.5006], ["Mg", "2a", 0.7459, 0.2472, 0.2502], ["Ru", "2a", 0.2462, 0.2494, 0.75], ["O", "2a", 0.0103, 0.4689, 0.7818], ["O", "2a", 0.0745, 0.0278, 0.2865], ["O", "2a", 0.4304, 0.4816, 0.2159], ["O", "2a", 0.485, 0.0398, 0.713], ["O", "2a", 0.5471, 0.2641, 0.9928], ["O", "2a", 0.9294, 0.2413, 0.5064]], "relaxed_in": "r²SCAN", "starting_structure": "a calculated one from the Materials Project"}, "values": {"has_imaginary_modes": false, "highest_frequency_cm-1": 738, "optical_frequencies_at_gamma_cm-1": [80, 89, 100, 114, 122, 124, 129, 131, 134, 143, 155, 158, 161, 167, 169, 175, 177, 196, 238, 252, 276, 278, 283, 294, 299, 306, 324, 326, 330, 337, 340, 344, 346, 361, 372, 372, 381, 386, 400, 407, 411, 420, 420, 450, 471, 551, 555, 561, 582, 584, 593, 597, 601, 620, 673, 713, 738], "frequencies_at_zone_boundary_cm-1": {"q = (0, 0, 1/2)": [65, 65, 71, 71, 109, 109, 117, 117, 122, 122, 131, 131, 144, 144, 167, 167, 176, 176, 184, 184, 207, 207, 261, 261, 286, 286, 300, 300, 314, 314, 331, 331, 342, 342, 350, 350, 366, 366, 376, 376, 401, 401, 418, 418, 437, 437, 460, 460, 556, 556, 578, 578, 584, 584, 603, 603, 693, 693, 731, 731], "q = (1/2, 1/2, 1/2)": [75, 75, 85, 85, 95, 95, 117, 117, 120, 120, 131, 131, 161, 161, 166, 166, 194, 194, 200, 200, 244, 244, 280, 280, 283, 283, 294, 294, 306, 306, 320, 320, 335, 335, 345, 345, 360, 360, 368, 368, 403, 403, 415, 415, 450, 450, 471, 471, 559, 559, 589, 589, 594, 594, 621, 621, 671, 671, 711, 711], "q = (1/2, 0, 0)": [78, 87, 87, 91, 93, 102, 105, 111, 121, 122, 124, 130, 159, 165, 175, 179, 180, 183, 186, 207, 211, 215, 253, 257, 262, 264, 309, 320, 321, 326, 329, 335, 342, 348, 349, 357, 360, 369, 370, 377, 378, 390, 397, 399, 457, 460, 490, 491, 526, 533, 536, 539, 593, 598, 601, 607, 719, 722, 728, 728], "q = (1/2, 0, 1/2)": [79, 79, 87, 87, 97, 97, 111, 111, 124, 124, 136, 136, 160, 160, 173, 173, 177, 177, 197, 197, 206, 206, 253, 253, 279, 279, 298, 298, 315, 315, 332, 332, 342, 342, 360, 360, 366, 366, 376, 376, 387, 387, 401, 401, 456, 456, 480, 480, 529, 529, 576, 576, 596, 596, 601, 601, 708, 708, 726, 726], "q = (1/2, 1/2, 0)": [81, 83, 89, 89, 93, 95, 109, 109, 118, 119, 131, 135, 174, 175, 186, 186, 188, 190, 199, 202, 222, 222, 264, 269, 282, 290, 302, 304, 307, 309, 322, 323, 334, 341, 351, 351, 375, 376, 379, 380, 385, 392, 397, 400, 448, 452, 471, 475, 545, 547, 586, 590, 599, 603, 608, 612, 689, 692, 709, 712], "q = (0, 1/2, 1/2)": [82, 82, 89, 89, 94, 94, 109, 109, 119, 119, 134, 134, 169, 169, 183, 183, 190, 190, 202, 202, 212, 212, 265, 265, 283, 283, 310, 310, 320, 320, 334, 334, 340, 340, 346, 346, 370, 370, 379, 379, 393, 393, 401, 401, 443, 443, 476, 476, 530, 530, 537, 537, 600, 600, 607, 607, 716, 716, 727, 727], "q = (0, 1/2, 0)": [83, 84, 86, 86, 97, 98, 114, 114, 122, 122, 133, 134, 160, 163, 183, 186, 186, 194, 199, 202, 203, 204, 261, 262, 292, 294, 306, 309, 311, 312, 334, 338, 340, 342, 348, 354, 355, 365, 383, 388, 393, 397, 400, 405, 434, 450, 460, 471, 536, 536, 567, 568, 598, 601, 606, 609, 703, 704, 719, 726]}, "dispersion_cm-1": {"(ζ, 0, 0)": {"ζ = 0": [0, 0, 0, 80, 89, 100, 114, 122, 126, 129, 131, 137, 143, 158, 159, 161, 169, 175, 175, 193, 196, 238, 253, 277, 278, 283, 294, 299, 307, 326, 327, 330, 339, 341, 346, 361, 364, 372, 377, 383, 399, 407, 411, 420, 420, 450, 466, 471, 552, 555, 561, 582, 584, 597, 597, 620, 673, 694, 713, 738], "ζ = 1/4*": [44, 57, 86, 90, 92, 98, 112, 117, 126, 128, 133, 133, 156, 160, 166, 170, 172, 174, 184, 190, 202, 206, 257, 264, 274, 275, 299, 307, 317, 324, 336, 339, 342, 349, 351, 354, 358, 365, 373, 373, 393, 395, 404, 407, 443, 456, 476, 478, 540, 541, 551, 574, 589, 593, 599, 608, 699, 707, 722, 735], "ζ = 1/2": [78, 87, 87, 91, 93, 102, 105, 111, 121, 122, 124, 130, 159, 165, 175, 179, 180, 183, 186, 207, 211, 215, 253, 257, 262, 264, 309, 320, 321, 326, 329, 335, 342, 348, 349, 357, 360, 369, 370, 377, 378, 390, 397, 399, 457, 460, 490, 491, 526, 533, 536, 539, 593, 598, 601, 607, 719, 722, 728, 728]}, "(0, ζ, 0)": {"ζ = 0": [0, 0, 0, 80, 89, 100, 114, 123, 124, 129, 134, 134, 150, 155, 161, 167, 167, 175, 177, 190, 196, 238, 252, 276, 278, 286, 294, 305, 306, 324, 326, 330, 337, 342, 344, 361, 372, 372, 381, 386, 399, 407, 411, 418, 420, 438, 453, 472, 551, 555, 561, 582, 593, 597, 601, 620, 673, 685, 713, 738], "ζ = 1/4*": [51, 52, 67, 92, 97, 101, 109, 120, 125, 128, 130, 136, 157, 166, 170, 173, 176, 180, 188, 190, 194, 225, 255, 274, 285, 288, 297, 307, 310, 323, 327, 338, 341, 345, 347, 355, 360, 375, 378, 384, 390, 404, 412, 415, 421, 445, 455, 472, 544, 546, 559, 577, 594, 601, 603, 616, 690, 692, 713, 736], "ζ = 1/2": [83, 84, 86, 86, 97, 98, 114, 114, 122, 122, 133, 134, 160, 163, 183, 186, 186, 194, 199, 202, 203, 204, 261, 262, 292, 294, 306, 309, 311, 312, 334, 338, 340, 342, 348, 354, 355, 365, 383, 388, 393, 397, 400, 405, 434, 450, 460, 471, 536, 536, 567, 568, 598, 601, 606, 609, 703, 704, 719, 726]}, "(0, 0, ζ)": {"ζ = 0": [0, 0, 0, 80, 89, 100, 114, 122, 124, 129, 131, 141, 143, 157, 158, 167, 169, 175, 177, 189, 196, 239, 253, 277, 278, 283, 294, 299, 307, 326, 328, 330, 341, 344, 346, 361, 364, 372, 377, 385, 399, 406, 411, 419, 420, 450, 453, 471, 552, 555, 561, 582, 584, 597, 601, 620, 673, 692, 713, 738], "ζ = 1/4*": [38, 39, 65, 79, 90, 100, 116, 120, 121, 127, 132, 137, 149, 152, 159, 167, 167, 174, 177, 192, 206, 223, 253, 274, 283, 283, 289, 306, 306, 324, 328, 337, 340, 340, 346, 360, 365, 370, 372, 381, 400, 404, 418, 419, 422, 447, 455, 467, 555, 556, 563, 583, 583, 594, 601, 610, 683, 694, 720, 737], "ζ = 1/2": [65, 65, 71, 71, 109, 109, 117, 117, 122, 122, 131, 131, 144, 144, 167, 167, 176, 176, 184, 184, 207, 207, 261, 261, 286, 286, 300, 300, 314, 314, 331, 331, 342, 342, 350, 350, 366, 366, 376, 376, 401, 401, 418, 418, 437, 437, 460, 460, 556, 556, 578, 578, 584, 584, 603, 603, 693, 693, 731, 731]}}, "density_of_states": {"bin_width_cm-1": 40, "percent_of_modes": [0, 3, 11, 7, 12, 4, 4, 8, 12, 9, 4, 6, 0, 4, 6, 3, 0, 4, 2]}, "mean_frequency_cm-1": 331, "mean_frequency_by_element_cm-1": {"Sr": 139, "La": 119, "Mg": 341, "Ru": 272, "O": 407}, "debye_temperature_of_the_mean_frequency_K": 635, "widest_gap_cm-1": 50, "branch_groups": [{"branches": 48, "range_cm-1": [0, 491], "kinetic_energy_percent": {"O": 52, "Sr": 12, "La": 12, "Mg": 12, "Ru": 11}}, {"branches": 8, "range_cm-1": [526, 621], "kinetic_energy_percent": {"O": 92}}, {"branches": 4, "range_cm-1": [671, 738], "kinetic_energy_percent": {"O": 94}}], "zero_point_energy_meV_per_atom": 61.6, "vibrational_free_energy_meV_per_atom": {"50 K": 61, "100 K": 60, "200 K": 50, "298 K": 32, "600 K": -59, "1000 K": -236}, "vibrational_entropy_J_per_K_mol_atoms": {"50 K": 1.4, "100 K": 5.2, "200 K": 13.7, "298 K": 20.8, "600 K": 36.1, "1000 K": 48.3}, "isochoric_heat_capacity_J_per_K_mol_atoms": {"50 K": 3.2, "100 K": 8.5, "200 K": 16.0, "298 K": 19.7, "600 K": 23.4, "1000 K": 24.3}, "isochoric_specific_heat_at_298_K_J_per_g_K": 0.44, "mean_on_site_force_constant_N_per_m": {"Sr": 118, "La": 155, "Mg": 175, "Ru": 591, "O": 184}, "rms_displacement_along_one_axis_at_298_K_Å": {"Sr": 0.08, "La": 0.077, "Mg": 0.068, "Ru": 0.054, "O": 0.085}, "rms_displacement_along_one_axis_at_0_K_Å": {"Sr": 0.04, "La": 0.035, "Mg": 0.047, "Ru": 0.029, "O": 0.058}, "rms_displacement_by_axis_at_298_K_Å": {"Sr": {"a": 0.079, "b": 0.082, "c": 0.08}, "La": {"a": 0.076, "b": 0.08, "c": 0.076}, "Mg": {"a": 0.068, "b": 0.068, "c": 0.069}, "Ru": {"a": 0.054, "b": 0.055, "c": 0.055}, "O": {"a": 0.083, "b": 0.087, "c": 0.085}}}, "ground_state": {"method": "r²SCAN", "program": "dft", "energy_above_hull_meV_per_atom": 0, "magnetic_order": "antiferromagnetic"}, "notes_on_the_results": {"notes": ["The optical frequencies at Γ are without the shift of the longitudinal modes, which takes none above the highest.", "The zone's boundary is listed only where a wave doubles the cell. The softest mode there has 48% of its kinetic energy on La, 23% on Sr, 16% on O and 11% on Ru, and moves the atoms mostly along b. La moves furthest.", "The forces are those of its calculated antiferromagnetic order at 0 K.", "The remaining notes are on the crystal's structure and ground state.", "Without a U, the gap in r²SCAN of a compound with moments on an open d shell can be several times too narrow.", "The ground state leaves out spin–orbit coupling, which is strong on Ru, and can change or remove the moments, and with them the order and any gap."]}, "run_times": {"this_property": ["r²SCAN single point, 271 runs (spin-polarised): from 43 s (40 atoms, 64 k-points) to 4.2 min (80 atoms, 32 k-points) on 16 vCPUs, summing to 9.1 h.", "PBEsol+U single point (40 atoms, 16 k-points, spin-polarised): 44 s on 4 vCPUs (AMD EPYC).", "PBEsol+U single point (40 atoms, 75 k-points, spin-polarised): 34 s on 16 vCPUs (AMD EPYC).", "PBEsol+U relaxation (40 atoms, 16 k-points, spin-polarised, 6 steps): 30 s on 16 vCPUs (AMD EPYC).", "PBEsol+U single point with band energies, 3 runs (40 atoms, 75 k-points, spin-polarised): from 51 s (bands at 17 k-points) to 90 s (bands at 69 k-points) on 16 vCPUs (AMD EPYC), summing to 3.6 min.", "PBEsol+U DFPT permittivity and Born charges with their ground state (40 atoms, 60 k-points, further k-points of its own for the field's response, spin-polarised): 2.6 min on 16 vCPUs (AMD EPYC).", "phonopy, phonon spectrum and thermal properties from given force constants (20 atoms): 5 s on 4 vCPUs (AMD EPYC).", "phonopy, phonon density of states from given force constants (20 atoms): 3 s on 4 vCPUs (AMD EPYC).", "phonopy, phonon dispersion from given force constants (20 atoms): 2 s on 4 vCPUs (AMD EPYC).", "Together these used 147 vCPU-hours."]}}